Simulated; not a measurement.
{"formula": "YMgPt2Ga2", "space_group": "P-3m1", "property": "Bader charges", "method": {"name": "r²SCAN, with Bader's analysis of the density", "program": "our DFT code", "known_error": "In our tests on over 100 crystals, our DFT code's and VASP's mean charges of an element differed by 0.01 e in the median, and by about 0.3 e at most, in perchlorates, where our DFT code's match a calculation with all the electrons."}, "notes": ["A Bader charge is not an oxidation state: in a salt it's usually smaller, and in an alloy it also counts how the atoms share the space.", "Our own script averages the atoms' charges, and gives any maximum of the density on a bond between two like atoms of a non-metal or metalloid to those atoms.", "Electrons between the atoms, as in an electride, count as an atom's unless the density has a maximum there.", "The values leave out spin–orbit coupling."], "values": {"mean_charges_e": {"Y": 1.83, "Mg": 1.62, "Pt": -1.85, "Ga": 0.13}, "mean_basin_volumes_Å3": {"Y": 15.2, "Mg": 5.5, "Pt": 28.0, "Ga": 16.2}}, "structure": {"cell": {"a": 4.36, "c": 6.625}, "sites": [["Y", "1a", 0, 0, 0], ["Mg", "1b", 0, 0, 0.5], ["Pt", "2d", "1/3", "2/3", 0.2822], ["Ga", "2d", "1/3", "2/3", 0.7061]], "relaxed_in": "r²SCAN", "starting_structure": "a calculated one from the Alexandria database"}, "ground_state": {"method": "r²SCAN", "program": "our DFT code", "energy_above_hull_meV_per_atom": 10, "magnetic_order": "none"}, "run_times": {"this_property": ["Our DFT code, r²SCAN single point with Bader charges (6 atoms, 972 k-points): 18 s on 4 vCPUs (AMD EPYC)."]}}